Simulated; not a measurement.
{"formula": "Ti3Cu4Si6", "space_group": "I4/mmm", "property": "electric field gradients and quadrupole couplings", "method": {"name": "r²SCAN", "program": "dft", "known_error": "In our tests on 74 crystals, 83 quadrupole couplings of various elements lay typically 10% from the measured ones, and within 25% four times in five, though small ones can be far off."}, "notes": ["The gradients are for atoms at rest. Vzz is the tensor's principal value of largest size. A coupling is the size of eQVzz/h, for the isotope's tabulated quadrupole moment Q (Stone, IAEA, INDC(NDS)-0833, 2021). A site's number counts its element's sites in the structure's order."], "structure": {"cell": {"a": 3.581, "c": 27.262}, "sites": [["Ti", "2a", 0, 0, 0], ["Ti", "4e", 0, 0, 0.3222], ["Cu", "8g", 0, 0.5, 0.0947], ["Si", "4d", 0, 0.5, 0.25], ["Si", "4e", 0, 0, 0.1544], ["Si", "4e", 0, 0, 0.4587]], "relaxed_in": "r²SCAN", "starting_structure": "a guess, made by putting other elements into another crystal's structure, and relaxing or resizing it with learned potentials"}, "values": {"sites": {"Ti1": {"Vzz_1e21_V_per_m2": 1.37, "asymmetry": 0.0, "isotope": "49Ti", "quadrupole_coupling_size_MHz": 8.15, "highest_NQR_line_MHz": 1.75}, "Ti2": {"Vzz_1e21_V_per_m2": -0.43, "asymmetry": 0.0, "isotope": "49Ti", "quadrupole_coupling_size_MHz": 2.56, "highest_NQR_line_MHz": 0.548}, "Cu": {"Vzz_1e21_V_per_m2": 1.02, "asymmetry": 0.39, "Vzz_axis": "along c", "isotope": "63Cu", "quadrupole_coupling_size_MHz": 5.41, "highest_NQR_line_MHz": 2.77}, "Si1": {"Vzz_1e21_V_per_m2": -2.28, "asymmetry": 0.0}, "Si2": {"Vzz_1e21_V_per_m2": 4.24, "asymmetry": 0.0}, "Si3": {"Vzz_1e21_V_per_m2": 0.5, "asymmetry": 0.0}}}, "ground_state": {"method": "r²SCAN", "program": "dft", "energy_above_hull_meV_per_atom": 11, "magnetic_order": "none"}, "notes_on_the_results": {"notes": ["By Löwdin's projections, Cu's d orbitals hold 9.69 electrons, and dxy + dx²−y² − (dxz + dyz)/2 − dz² is +0.03, with z along the axis of Vzz. These counts move charge from anions to cations, so they compare only between sites with like neighbours, and to about 0.03 electron. A positive imbalance makes Vzz more positive, but uneven p orbitals, which aren't counted, often outweigh it.", "At Ti1, Ti2, Si1, Si2 and Si3, a coarser mesh of k-points may change the gradient by up to a quarter, or by 0.04 × 10²¹ V/m² where it is small."]}, "run_times": {"this_property": ["r²SCAN single point with electric field gradients (13 atoms, 1,323 k-points): 15 s on 16 vCPUs (AMD EPYC).", "r²SCAN single point with electric field gradients (13 atoms, 512 k-points): 20 s on 4 vCPUs (AMD EPYC).", "r²SCAN single point (13 atoms, 512 k-points): 30 s on 4 vCPUs (AMD EPYC).", "Together these used 7.3 vCPU-minutes."]}}